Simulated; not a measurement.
{"formula": "NaB15", "space_group": "Imma", "property": "the gap and the moments in HISS, a hybrid with two range separations", "method": {"name": "a middle-range hybrid, starting from the crystal as relaxed in r²SCAN", "program": "dft", "run_in": "HISS", "in_general": "HISS has exact exchange only at middle range (Lucero et al., 2012). Spin–orbit coupling and zero-point motion are left out. Allowing for those, in our tests it usually beat HSE06 in main-group semiconductors above 1.5 eV (tetrahedral ones mostly within 0.3), copper and silver halides, and wide-gap ionic crystals, though there it stays too narrow. Narrower gaps were too wide, and transition-metal oxides' by up to 3 eV. The DFT code gives the levels and the moments, and our own scripts find the band edges among them.", "caveats": ["The authors of HISS fitted its three parameters partly to the band gaps of a small set of solids, and this crystal may have been among them."]}, "notes": ["The DFT code calculated the crystal as relaxed in r²SCAN, with no atom moved, in HISS, which has exact exchange only at middle range, on PBE: at most 36%, where two electrons are 0.8 Å apart, and none where they meet or are far apart."], "structure": {"cell": {"a": 5.837, "b": 10.263, "c": 8.425}, "sites": [["Na", "4e", 0, 0.25, 0.162], ["B", "4e", 0, 0.25, 0.7556], ["B", "8h", 0, 0.1025, 0.6513], ["B", "8h", 0, 0.1453, 0.8964], ["B", "8h", 0, 0.1648, 0.4523], ["B", "16j", 0.1605, 0.047, 0.3344], ["B", "16j", 0.2473, 0.0815, 0.5357]], "relaxed_in": "r²SCAN", "starting_structure": "a calculated one from the Materials Project"}, "values": {"band_gap_by_HISS_in_eV": 0.8, "excess_of_the_least_direct_gap_over_the_band_gap_by_HISS_in_eV": 0}, "notes_on_the_results": {"notes": ["Band gap (HISS): 0.80 eV, direct, at the zone-boundary point k = (0, 1, 0). Here k is in the reciprocal axes of the conventional cell.", "Band gap (r²SCAN): none, as the valence and conduction bands overlap, by at least 0.03 eV. The density of states at the Fermi level, averaged over about 0.1 eV, is under 0.02 per eV per atom."]}, "run_times": {"this_calculation": ["HISS single point with band energies, 2 runs (32 atoms, 75 k-points): 2.0 min (bands at 3 k-points) and 2.5 min (bands at 4 k-points) on 16 vCPUs (Intel Xeon)."]}}